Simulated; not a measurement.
{"material": "amorphous Mo₇₂Ni₂₈", "nominal_atomic_percent": {"Mo": 72.0, "Ni": 28.0}, "how_its_cells_were_made": "The learned potential PET-MAD-S 1.6 cooled 6 melts of about 100 atoms (starting temperature 1800 to 2000 K) at 14 to 48 K/ps, with its pressure corrected to DFT's, to 45% of their starting temperature, and then to 300 K in a few ps. VASP, in r²SCAN at one k-point, without spin, then relaxed each glass's atoms and volume at 0 K. So fast a quench leaves more disorder than a real glass has, and the composition may really crystallise or unmix.", "cell": "Number 2 of 6. One cell's values scatter about the glass's.", "atoms_in_the_cell": {"Mo": 72, "Ni": 28}, "structure": {"method": "A learned potential's quench, relaxed in r²SCAN by VASP.", "cubic_cell_side_angstrom": 11.304, "positions_angstrom": {"Mo": [[5.81, 8.33, 10.88], [7.86, 0.77, 3.34], [9.04, 4.74, 11.13], [10.02, 7.81, 5.72], [9.77, 8.41, 2.05], [2.75, 10.82, 8.06], [9.93, 3.84, 8.91], [2.85, 9.85, 2.53], [5.18, 7.79, 5.37], [7.96, 2.04, 10.26], [6.08, 1.34, 1.22], [6.18, 5.87, 3.92], [10.8, 5.06, 6.19], [10.74, 6.31, 0.81], [5.47, 2.51, 9.87], [1.69, 6.99, 5.59], [1.72, 6.66, 10.4], [6.84, 0.37, 8.25], [1.77, 2.21, 2.72], [7.42, 8.95, 8.74], [8.72, 10.26, 6.7], [4.82, 0.58, 6.37], [9.74, 10.24, 3.81], [0.42, 7.11, 7.71], [1.54, 2.18, 0.29], [11.13, 9.05, 10.87], [11.18, 0.08, 7.99], [0.17, 2.88, 4.65], [10.36, 1.93, 10.91], [0.7, 8.8, 3.87], [4.04, 3.88, 3.5], [8.71, 6.42, 7.82], [1.83, 1.17, 6.32], [10.87, 5.94, 3.64], [2.06, 3.98, 6.82], [5.45, 7.08, 8.11], [6.61, 10.19, 4.88], [0.56, 9.75, 6.24], [9.29, 10.88, 9.67], [8.4, 3.6, 6.73], [7.04, 6.89, 1.27], [8.6, 2.62, 1.53], [4.09, 3.29, 0.9], [1.75, 4.72, 4.11], [11.04, 3.79, 1.92], [6.42, 3.53, 2.74], [4.61, 5.74, 10.36], [4.07, 5.55, 5.73], [10.04, 0.87, 5.48], [3.11, 6.9, 3.47], [8.96, 3.36, 4.19], [0.53, 10.79, 1.61], [5.22, 9.58, 7.23], [6.56, 4.28, 0.3], [8.68, 8.43, 10.94], [5.2, 8.42, 2.81], [2.52, 9.8, 11.08], [6.85, 10.91, 10.78], [1.22, 2.18, 8.94], [4.7, 4.4, 7.89], [7.92, 8.06, 3.95], [7.27, 9.78, 1.88], [1.21, 7.83, 1.58], [9.27, 11.1, 0.99], [3.22, 9.8, 5.05], [2.12, 5.06, 1.36], [3.62, 0.89, 10.35], [2.83, 3.97, 9.8], [8.58, 5.45, 2.5], [7.18, 4.45, 8.84], [3.65, 7.64, 0.76], [3.43, 0.98, 4.18]], "Ni": [[8.55, 5.8, 5.15], [4.85, 10.18, 9.56], [5.75, 1.67, 4.27], [1.24, 9.11, 8.87], [5.18, 11.01, 3.03], [0.74, 4.93, 8.6], [2.87, 6.15, 8.14], [4.78, 10.24, 0.8], [10.99, 2.6, 7.05], [6.11, 2.53, 7.33], [3.56, 8.12, 9.46], [7.43, 7.98, 6.4], [4.8, 5.63, 1.78], [9.05, 1.44, 7.9], [2.98, 8.34, 7.18], [0.86, 0.03, 10.28], [10.06, 8.77, 8.37], [0.38, 4.29, 10.78], [6.33, 3.71, 5.26], [10.46, 1.34, 2.82], [3.62, 2.08, 8.06], [4.05, 2.87, 5.79], [0.92, 0.06, 4.15], [3.4, 0.75, 1.53], [6.61, 5.67, 6.5], [10.35, 6.6, 9.71], [7.54, 1.29, 5.88], [7.27, 6.5, 10.03]]}}, "density": {"method": "The volume that VASP's r²SCAN gave after the learned potential's quench.", "known_error": "Against 31 measured amorphous metals it was 3% high on average, and its root-mean-square error in a change was 9%.", "g_per_cm3": 9.83}, "resistivity": {"method": "Calculated by the Kubo–Greenwood formula, in r²SCAN without spin, by our plane-wave PAW DFT code, at 500 eV on a shifted 3×3×3 mesh. The formula's delta function is broadened to a half-width of 0.1 eV at 1/e of its height. The conductivity is averaged over the axes. The structure is VASP's relaxed one, with no thermal motion, so the temperature enters only by the Fermi function. Spin–orbit coupling, localisation beyond the cell, and a real sample's impurities, voids and surfaces are left out.", "known_error": "It narrowly missed our bar on 93 measured amorphous metals with under 40% of Mn, Fe and Co. It was about 10% low on average, and the root-mean-square error of the logarithm was 26% (32% among films), against 53% for one constant. By a split made afterwards, the 71 that are based on transition metals give 21% against 28%, with 83% of clearly different pairs in the right order, where our bar is 85%. All ten that measure over 300 µΩ cm came out at 0.4 to 0.7 of that. Only one of the 93 held nitrogen, and none was a boride or phosphide of an early transition metal.", "at_300_k_microohm_cm": 108.0, "at_other_broadenings_microohm_cm": {"0.05 eV": 107.0, "0.2 eV": 108.0, "0.4 eV": 107.0}, "notes_on_the_results": {"cautions": ["Among the checked alloys that were calculated at 100 to 200 µΩ cm, one constant did as well as this method (22%), so a small difference from another such alloy may not be real."]}}, "density_of_states": {"method": "Our sums over the same levels, in r²SCAN without spin, by our plane-wave PAW DFT code, each broadened by exp(−x²/s²) with s = 0.15 eV, and counting both spins.", "known_error": "It wasn't checked against measurements. A measured Sommerfeld coefficient is larger than the bare one, by the electrons' coupling to vibrations and spins.", "at_the_fermi_level_per_ev_and_atom": 0.86}, "run_times": ["r²SCAN ground state and Kubo–Greenwood sums in our DFT code (100 atoms): 326 s on 16 vCPUs (AMD EPYC)."]}